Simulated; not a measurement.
{"material": "amorphous Hf₅₅Zr₃₂Si₁₃ oxide", "family": "amorphous high-κ oxides", "design": {"base": "Hf", "second": "Si", "second_percent": 13, "third": "Zr", "third_percent": 32, "fourth": null, "fourth_percent": 0, "nitrogen": 0}, "nominal_atomic_percent": {"Hf": 18.33, "O": 66.67, "Si": 4.33, "Zr": 10.67}, "method": "One cell of this glass, which learned potentials quenched from the melt and DFT then relaxed. One cell's values scatter about the glass's. Springs kept the hot anions from pairing. So fast a quench leaves more disorder than a real glass has, and the composition may really crystallise or unmix. VASP then calculated the cells in r²SCAN+rVV10 at one k-point, without spin. A cell counts as relaxed if no force is over 0.15 eV/Å. A learned potential proposes how the ions follow a strain or a field, and directions in which it slides are pinned. That can leave one cell's modulus a fifth too high. The moduli are Voigt's averages, an upper bound. Neighbours are counted within 1.32 times the cation's usual distance to its three nearest anions, and their means are over the cations. The mean bond length averages each kind of bond's median. The formation energy is from the elements' crystals and molecules, whose runs had their own cutoff and k-meshes, with no correction. The electrons' responses are plain r²SCAN's. The spectrum is of independent electrons on a finer mesh, with the empty bands raised by HSE06's shift. Tauc's line is fitted where α is 30,000 to 200,000 per cm, and no gap is given where it ends well below the cells' lowest transitions. The index is at 633 nm, from ε∞ in a finite field, with that spectrum's dispersion.", "check_against_measurements": {"summary": "Against measurements on dense films and bulk glasses of oxides and oxynitrides, this method's mean error, and its root-mean-square error in a change, were: density 1% low and 5% (45 cases); Young's modulus 18% low and 21% (29 cases); index 1% high and 3% (34 cases); dielectric constant κ 3% low and 37% (76 cases); Tauc gap 13% low and 23% (31 cases, and 1 with no value). Over amorphous materials of all sorts, they were 1% high and 2% for 50 bond lengths, and 1% high and 13% for 53 coordination numbers. No formation energy or thermal conductivity was compared.", "properties": {"density": {"bar": "met", "least_change_taken_as_resolved": "12%"}, "Young's modulus": {"bar": "missed, with an error in a change of 21% (23% among films), against a bar of 11% and 64% for predicting no change", "least_change_taken_as_resolved": "26%"}, "refractive index": {"bar": "missed, with an error in a change of 4.1% among films, against a bar of 3.5% and 19% for predicting no change", "least_change_taken_as_resolved": "7%"}, "dielectric constant κ": {"bar": "missed, with an error in a change of 37% (45% among films), against a bar of 15% and 90% for predicting no change", "least_change_taken_as_resolved": "57%"}, "Tauc gap": {"bar": "missed, with an error in a change of 23%, against a bar of 9% and 39% for predicting no change", "least_change_taken_as_resolved": "26%"}, "mean bond length": {"bar": "missed, with an error in a change of 2.7% among films, against a bar of 2% and 22% for predicting no change", "least_change_taken_as_resolved": "4%"}, "mean coordination number": {"bar": "missed, with an error in a change of 13% (15% among films), against a bar of 10% and 69% for predicting no change", "least_change_taken_as_resolved": "17%"}}}, "known_limit": "In the comparison with measurements, five of nine films with much La or Zr had a calculated κ of 1.6 to 1.8 times the measured one, though two of LaLuO₃ had a third too little. So a rise in κ that comes from adding either may not be real.", "atoms_in_the_cell": {"Hf": 18, "O": 66, "Si": 5, "Zr": 10}, "density_g_per_cm3": 7.256, "youngs_modulus_gpa": 129.544, "mean_coordination": 6.212, "mean_bond_length_angstrom": 2.073, "formation_energy_ev_per_atom": -3.563, "static_dielectric_constant": 16.967, "refractive_index": 2.049, "tauc_gap_ev": 5.381, "bulk_modulus_gpa": 121.583, "shear_modulus_gpa": 48.98, "electronic_dielectric_constant": 4.077, "hse06_gap_between_levels_at_gamma_ev": 5.138, "failures": [], "structure_from_the_learned_potential": {"cubic_cell_side_angstrom": 10.701, "positions_angstrom": {"Hf": [[2.519, 8.849, 4.306], [1.145, 1.786, 8.553], [10.316, 4.01, 0.242], [5.884, 3.429, 4.435], [8.962, 6.36, 4.785], [3.969, 0.737, 2.654], [4.404, 0.843, 6.022], [2.398, 6.158, 1.662], [6.999, 6.959, 7.846], [3.223, 2.743, 0.082], [0.939, 1.012, 5.623], [6.322, 3.495, 7.967], [9.907, 4.418, 7.718], [9.704, 9.228, 7.395], [6.429, 8.946, 5.298], [7.666, 6.305, 0.82], [9.01, 1.136, 9.932], [7.594, 10.116, 2.036]], "O": [[5.706, 7.667, 3.812], [0.282, 0.723, 3.499], [0.261, 0.566, 10.213], [3.495, 4.702, 0.774], [9.954, 2.76, 9.074], [2.562, 1.356, 6.826], [3.511, 6.684, 8.729], [5.731, 6.191, 1.808], [0.348, 2.951, 6.748], [1.415, 3.264, 10.122], [0.197, 0.329, 7.571], [5.401, 2.85, 6.368], [9.238, 5.241, 9.739], [8.562, 10.218, 8.879], [3.336, 7.651, 2.775], [7.946, 4.589, 7.351], [4.827, 5.067, 4.112], [5.625, 5.362, 8.105], [8.248, 1.092, 3.19], [6.575, 6.849, 9.926], [8.881, 7.481, 8.414], [4.644, 1.942, 4.144], [9.775, 4.509, 4.213], [3.914, 7.273, 0.215], [0.565, 8.155, 8.146], [5.25, 0.496, 7.825], [7.262, 2.127, 9.133], [1.517, 2.648, 4.296], [10.444, 5.746, 6.173], [6.6, 0.431, 5.383], [3.183, 9.927, 1.5], [6.672, 4.523, 0.035], [0.871, 8.593, 3.01], [9.562, 7.363, 3.124], [5.569, 10.2, 2.578], [0.846, 8.322, 0.521], [2.395, 4.924, 6.389], [4.502, 9.556, 5.453], [7.869, 9.369, 3.969], [7.817, 2.737, 4.944], [4.756, 1.834, 1.119], [1.796, 5.36, 3.301], [7.322, 5.366, 3.78], [2.281, 1.794, 1.849], [2.813, 9.11, 9.199], [5.316, 8.279, 8.19], [7.196, 6.936, 5.827], [7.054, 8.289, 1.453], [5.133, 9.276, 10.342], [2.804, 0.246, 4.306], [6.651, 3.14, 2.499], [7.258, 0.409, 0.279], [4.776, 3.344, 9.559], [2.743, 1.099, 9.682], [0.75, 5.714, 0.607], [9.311, 0.44, 5.529], [8.92, 4.895, 1.611], [9.522, 8.214, 5.653], [8.69, 2.523, 0.747], [9.341, 7.449, 0.628], [0.873, 9.707, 5.42], [9.589, 9.649, 1.904], [7.317, 9.085, 7.153], [0.013, 3.007, 2.117], [2.439, 7.564, 5.697], [0.725, 5.5, 8.573]], "Si": [[10.358, 8.173, 1.779], [7.972, 1.092, 4.826], [1.019, 2.006, 2.863], [4.129, 8.179, 9.4], [5.867, 6.104, 3.453]], "Zr": [[4.975, 8.383, 1.669], [1.935, 10.071, 10.642], [9.974, 9.507, 4.096], [2.045, 6.601, 7.351], [6.551, 2.584, 0.468], [10.515, 6.98, 9.679], [1.109, 4.549, 4.97], [8.694, 3.377, 2.914], [6.394, 10.064, 8.852], [4.94, 5.484, 10.074]]}}, "structure_relaxed_by_dft": {"cubic_cell_side_angstrom": 10.679, "positions_angstrom": {"Hf": [[2.528, 8.838, 4.324], [1.159, 1.799, 8.529], [10.294, 4.009, 0.233], [5.872, 3.426, 4.429], [8.944, 6.353, 4.775], [3.963, 0.736, 2.645], [4.387, 0.848, 5.999], [2.386, 6.173, 1.657], [6.989, 6.91, 7.824], [3.218, 2.743, 0.097], [0.934, 1.025, 5.613], [6.274, 3.483, 7.969], [9.863, 4.416, 7.692], [9.687, 9.212, 7.372], [6.41, 8.914, 5.283], [7.668, 6.289, 0.783], [9.002, 1.143, 9.896], [7.577, 10.09, 2.033]], "O": [[5.718, 7.646, 3.78], [0.272, 0.731, 3.506], [0.268, 0.579, 10.203], [3.468, 4.69, 0.788], [9.935, 2.778, 9.046], [2.554, 1.372, 6.818], [3.495, 6.664, 8.716], [5.726, 6.162, 1.776], [0.32, 2.956, 6.71], [1.414, 3.261, 10.1], [0.191, 0.342, 7.572], [5.384, 2.84, 6.349], [9.187, 5.251, 9.742], [8.55, 10.187, 8.863], [3.344, 7.637, 2.786], [7.895, 4.616, 7.353], [4.8, 5.054, 4.084], [5.582, 5.35, 8.096], [8.244, 1.076, 3.196], [6.557, 6.847, 9.892], [8.871, 7.457, 8.385], [4.655, 1.924, 4.128], [9.756, 4.5, 4.218], [3.9, 7.259, 0.219], [0.572, 8.144, 8.133], [5.242, 0.496, 7.795], [7.267, 2.134, 9.099], [1.533, 2.649, 4.283], [10.43, 5.75, 6.17], [6.575, 0.414, 5.371], [3.184, 9.896, 1.505], [6.664, 4.504, 0.016], [0.876, 8.581, 3.014], [9.549, 7.339, 3.107], [5.564, 10.178, 2.59], [0.869, 8.293, 0.531], [2.389, 4.875, 6.411], [4.467, 9.52, 5.42], [7.859, 9.336, 3.961], [7.801, 2.732, 4.945], [4.75, 1.824, 1.119], [1.785, 5.347, 3.285], [7.301, 5.333, 3.777], [2.275, 1.785, 1.84], [2.808, 9.105, 9.171], [5.306, 8.251, 8.158], [7.18, 6.92, 5.799], [7.051, 8.267, 1.443], [5.125, 9.258, 10.316], [2.788, 0.264, 4.305], [6.638, 3.117, 2.492], [7.253, 0.418, 0.278], [4.761, 3.33, 9.54], [2.75, 1.107, 9.66], [0.743, 5.704, 0.605], [9.285, 0.424, 5.546], [8.905, 4.894, 1.618], [9.512, 8.185, 5.636], [8.687, 2.513, 0.748], [9.323, 7.451, 0.617], [0.873, 9.692, 5.432], [9.574, 9.638, 1.893], [7.31, 9.054, 7.132], [0.018, 3.016, 2.11], [2.395, 7.503, 5.666], [0.701, 5.468, 8.572]], "Si": [[10.345, 8.157, 1.773], [7.952, 1.084, 4.831], [1.016, 2.008, 2.857], [4.117, 8.164, 9.374], [5.852, 6.08, 3.424]], "Zr": [[4.966, 8.371, 1.667], [1.941, 10.069, 10.618], [9.958, 9.492, 4.089], [2.029, 6.564, 7.338], [6.544, 2.565, 0.471], [10.497, 6.975, 9.659], [1.109, 4.541, 4.962], [8.678, 3.375, 2.906], [6.392, 10.031, 8.823], [4.922, 5.47, 10.07]]}}, "run_times": ["melt and quench on the learned potential PET-MAD-S 1.6 (with VASP's single points, to correct its pressure), 6 runs (99 to 102 atoms): 4,704 to 10,999 s each on 4 vCPUs (AMD EPYC, Intel Xeon).", "r²SCAN+rVV10 relaxation in VASP, 6 runs (99 to 102 atoms): 292 to 519 s each on 16 vCPUs (AMD EPYC, Intel Xeon).", "r²SCAN response to a field in VASP, 4 runs (99 to 102 atoms): 1,040 to 1,951 s each on 16 vCPUs (AMD EPYC, Intel Xeon).", "r²SCAN+rVV10 force constants in VASP, 4 runs (99 to 102 atoms): 507 to 998 s each on 16 vCPUs (AMD EPYC, Intel Xeon).", "r²SCAN+rVV10 elastic constants in VASP, 6 runs (99 to 102 atoms): 898 to 3,367 s each on 16 vCPUs (AMD EPYC, Intel Xeon).", "HSE06 levels in VASP, 4 runs (99 to 102 atoms): 183 to 456 s each on 16 vCPUs (AMD EPYC, Intel Xeon).", "r²SCAN optical spectrum in VASP, 4 runs (99 to 102 atoms): 584 to 1,061 s each on 16 vCPUs (AMD EPYC, Intel Xeon)."]}